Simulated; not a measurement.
{"material": "amorphous WO₃", "defect": "interstitial Cl", "method": "These results are calculated by density functional theory, in the hybrid HSE06 unless a key names another functional. The film is modelled by 6 periodic cells, with no surface, which were chosen from 7 for a low energy and a wide gap. First the learned potential PET-MAD-S 1.6 quenched them from the melt at about 70 K/ps, with springs to keep hot anions from pairing. r²SCAN then aged each by keeping whichever of over 100 local disturbances lowered it, and r²SCAN+rVV10 relaxed it to zero stress. Plain r²SCAN then relaxed its atoms once more. Each site is a random hollow of a cell. The film only relaxes about the defect, and isn't melted or annealed with it, so an impurity that was there during growth may be bonded otherwise. The search can move the defect by a bond or more, and to another place at each charge. Our plane-wave PAW DFT code relaxed each charge at fixed volume and spin, first in r²SCAN (500 eV) from distorted starts and from the neighbouring charges' structures, and then in HSE06 (450 eV) from the best of those, at Γ. Spin–orbit coupling and zero-point motion are left out. Charged cells have Kumagai and Oba's correction, and vertical levels that of Gake et al., both in our own code, with the film's dielectric constants from perturbation theory in r²SCAN, at Γ in one to three of its cells.", "known_error": "In our tests, mostly on vacancies, H and main-group guests in oxides and nitrides, a site's thermodynamic level in HSE06 moved by 0.05 eV in VASP at the same structures (root mean square), by 0.2 in a cell four times as large, and by 0.2 with 60% more starts, which moved a mean of six sites by 0.1. Most hardly moved, and a few by 1 eV or more. Those starts moved HSE06's vertical levels by 0.4 eV, and formation energies in both HSE06 and r²SCAN by 0.2, apart from two sites in Si₃N₄. Where we compared them, HSE06's gaps of such cells lay from about 1.5 eV under measured ones (SiO₂ and AlN) to about 1 over (Nb₂O₅), so whether a level near an edge is in a real film's gap isn't settled.", "check_against_measurements": "In HSE06, eleven vertical levels in amorphous oxides were 0.9 eV from measured absorption, photoemission and detrapping energies (root mean square), which misses our bar of 0.6, though an absorption also has the attraction that these leave out. The error in a change was 1.2 eV, against 2.1 for predicting none. HSE06's thermodynamic levels in two silicate glasses failed against redox potentials in melts: under 80% of pairs were in order, and changes were worse than predicting none. A melt compensates each charge and these cells don't, and the errors follow the defect's charge, by about 1 eV for each unit.", "definitions": "A level is the Fermi level at which two relaxed charges are equal in energy, whatever barrier lies between them. A vertical level keeps the atoms of its first charge, and has no attraction between electron and hole. Each method's edges are its own highest filled and lowest empty levels of the same cell with nothing added. They can be tail states, and they and the film's own traps can lie on the miscoordinated atoms that a fast quench leaves. U is the level at which a charge gains an electron less that at which it loses one. It is given only at sites where every carrier is on or beside the defect, so its mean needn't be the difference of the mean levels. A carrier counts as spread if under about half of it lies in a sphere of 15 atoms' volume. So small a cell can't hold a shallow, hydrogen-like state. A state with no unpaired electron is spin-restricted. Each method has its own state of each charge, which is the lowest that it found, except that one with a spread carrier has to be 0.7 eV lower to count, and one with a carrier trapped elsewhere 0.5 eV. Charges that weren't tried can be lower, as the film itself can trap further carriers. A bond is any contact within 0.45 Å of the covalent radii's sum that no third atom bridges at over 80°. Formation energies have the Fermi level at the method's own valence edge, and exchange atoms with Cl₂ molecules. They leave out what the glass itself gained, where undoing the defect shows a gain. An atom's spin or share is that in its Voronoi cell.", "charges_tried": ["+1", "0", "−1"], "site": "3 of 6", "place_angstrom": [10.31, 6.42, 10.98], "the_host_cells_atoms_by_number_of_bonds_in_r2scan": {"O": {"1": 17, "2": 60, "3": 4}, "W": {"5": 13, "6": 14}}, "structure_before_relaxing_made_from_the_r2scan_host": {"lattice_angstrom": [[13.076, 2.743, 0.456], [2.852, 10.944, 2.184], [0.395, 2.059, 14.539]], "positions_angstrom": {"O1": [8.55, 12.13, 15.22], "O2": [10.51, 5.98, 4.17], "O3": [5.85, 3.83, 6.12], "O4": [2.91, 10.72, 3.11], "O5": [12.76, 9.62, 3.88], "O6": [4.72, 9.64, 12.73], "O7": [7.08, 9.39, 11.33], "O8": [12.87, 6.83, 3.3], "O9": [10.05, 4.89, 6.62], "O10": [13.39, 7.77, 11.85], "O11": [3.62, 7.99, 7.64], "O12": [4.78, 4.95, 12.53], "O13": [14.14, 7.93, 5.31], "O14": [7.73, 2.81, 4.44], "O15": [4.32, 8.75, 2.22], "O16": [5.36, 11.27, 7.78], "O17": [4.28, 4.92, 7.91], "O18": [10.1, 7.51, 7.58], "O19": [7.68, 4.61, 8.01], "O20": [5.98, 8.4, 14.82], "O21": [10.49, 11.22, 4.57], "O22": [10.87, 10.92, 14.27], "O23": [13.02, 7.49, 15.55], "O24": [7.53, 10.27, 8.55], "O25": [6.2, 11.68, 1.29], "O26": [10.71, 8.49, 5.16], "O27": [15.04, 8.64, 7.47], "O28": [14.76, 5.8, 6.96], "O29": [2.77, 11.97, 0.78], "O30": [8.43, 6.86, 5.55], "O31": [8.42, 12.11, 6.99], "O32": [10.35, 10.4, 7.93], "O33": [9.4, 5.57, 13.91], "O34": [11.16, 7.65, 13.64], "O35": [6.84, 6.98, 10.2], "O36": [11.23, 9.99, 1.83], "O37": [4.05, 6.64, 10.38], "O38": [4.61, 10.13, 0.04], "O39": [5.66, 3.57, 2.86], "O40": [11.34, 9.56, 16.38], "O41": [10.44, 7.19, 16.1], "O42": [0.83, 9.67, 4.92], "O43": [7.0, 10.67, 13.68], "O44": [9.21, 9.17, 3.04], "O45": [5.45, 9.0, 9.21], "O46": [8.83, 9.38, 15.59], "O47": [13.3, 12.42, 14.07], "O48": [3.81, 6.3, 5.14], "O49": [15.44, 7.12, 3.03], "O50": [1.76, 12.27, 4.91], "O51": [2.87, 2.23, 1.25], "O52": [5.73, 6.54, 6.66], "O53": [5.84, 4.56, 9.98], "O54": [6.24, 2.3, 8.39], "O55": [7.56, 7.81, 7.87], "O56": [4.88, 6.03, 2.67], "O57": [3.48, 8.89, 4.68], "O58": [11.6, 9.11, 10.33], "O59": [13.94, 6.94, 9.09], "O60": [14.42, 9.64, 10.0], "O61": [1.92, 9.33, 0.82], "O62": [5.92, 7.24, 12.45], "O63": [7.08, 13.35, 13.02], "O64": [12.45, 8.51, 8.16], "O65": [5.74, 9.25, 6.57], "O66": [8.31, 8.07, 13.43], "O67": [9.14, 8.62, 9.79], "O68": [13.09, 9.58, 13.94], "O69": [2.41, 6.97, 3.1], "O70": [7.97, 9.53, 5.87], "O71": [7.37, 4.7, 1.19], "O72": [2.16, 5.14, 13.46], "O73": [14.06, 10.79, 16.21], "O74": [3.77, 3.1, 4.56], "O75": [3.19, 10.45, 9.34], "O76": [5.96, 7.81, 4.36], "O77": [6.43, 11.79, 5.38], "O78": [2.98, 10.42, 6.64], "O79": [14.33, 4.87, 4.31], "O80": [12.19, 6.49, 6.43], "O81": [4.96, 5.92, 14.9], "W82": [13.32, 8.36, 10.1], "W83": [6.05, 2.9, 4.58], "W84": [6.25, 8.97, 13.02], "W85": [6.11, 3.97, 8.11], "W86": [6.86, 12.35, 14.35], "W87": [5.43, 5.96, 11.06], "W88": [10.3, 6.44, 6.01], "W89": [4.3, 7.65, 3.67], "W90": [3.29, 2.5, -0.5], "W91": [7.25, 8.71, 9.65], "W92": [13.79, 7.16, 7.08], "W93": [2.29, 10.52, 4.94], "W94": [5.59, 4.89, 1.45], "W95": [12.93, 7.74, 13.76], "W96": [9.77, 10.81, 15.77], "W97": [3.7, 6.34, 6.94], "W98": [1.13, 5.73, 3.07], "W99": [10.63, 8.91, 8.68], "W100": [15.82, 5.36, 3.66], "W101": [10.87, 9.71, 3.89], "W102": [6.96, 7.74, 6.19], "W103": [11.5, 5.9, 2.62], "W104": [9.32, 7.13, 14.56], "W105": [7.03, 10.77, 6.8], "W106": [12.69, 11.17, 15.01], "W107": [3.22, 10.26, 1.34], "W108": [4.17, 9.89, 8.09], "Cl109": [10.31, 6.42, 10.98]}}, "gap_in_hse06_ev": 3.6, "gap_in_r2scan_ev": 2.44, "levels": [{"charges": "+1/0", "above_valence_edge_in_hse06_ev": 2.65, "below_conduction_edge_in_hse06_ev": 0.94, "above_valence_edge_in_r2scan_ev": 1.54}, {"charges": "0/−1", "above_valence_edge_in_hse06_ev": 1.63, "below_conduction_edge_in_hse06_ev": 1.97, "above_valence_edge_in_r2scan_ev": 0.83}, {"charges": "+1/−1", "above_valence_edge_in_hse06_ev": 2.14, "below_conduction_edge_in_hse06_ev": 1.45, "above_valence_edge_in_r2scan_ev": 1.18}], "vertical_levels": [{"from_charge": "0", "to_charge": "+1", "above_valence_edge_in_hse06_ev": -0.57, "below_conduction_edge_in_hse06_ev": 4.16, "notes_on_hse06": ["Here it lies within the valence band."]}, {"from_charge": "0", "to_charge": "−1", "above_valence_edge_in_hse06_ev": 3.86, "below_conduction_edge_in_hse06_ev": -0.26, "notes_on_hse06": ["Here it lies within the conduction band."]}, {"from_charge": "−1", "to_charge": "0", "above_valence_edge_in_hse06_ev": 0.13, "below_conduction_edge_in_hse06_ev": 3.46}], "u_by_charge_in_hse06_ev": {"0": -1.02}, "gained_by_the_glass_itself_in_hse06_ev": 0.1, "gained_by_the_glass_itself_in_r2scan_ev": 0.09, "states_in_hse06": [{"charge": "+1", "unpaired_electrons": 0, "carriers": "on or beside the defect", "lowest_of_the_charges_tried_at_fermi_levels": "below 2.14 eV", "formation_energy_in_hse06_ev": -1.85, "formation_energy_in_r2scan_ev": -1.07, "correction_included_in_hse06_ev": 0.16, "bonds_of_the_added_Cl": "O at 1.67 Å", "new_bonds_between_anions": ["O59–Cl109 at 1.67 Å"], "unpaired_electrons_tried_in_either_method": [0, 2], "starts": {"HSE06": 1, "r²SCAN": 25}, "largest_force_ev_per_angstrom": 0.033, "relaxed_positions_of_atoms_that_moved_over_0.15_angstrom": {"O6": [4.83, 9.5, 12.73], "O9": [10.03, 4.8, 6.48], "O10": [13.61, 7.89, 11.98], "O12": [4.92, 5.0, 12.64], "O13": [14.25, 7.87, 5.12], "O14": [7.79, 2.7, 4.68], "O18": [10.21, 7.29, 7.6], "O28": [14.63, 5.89, 7.08], "O32": [10.76, 10.05, 8.01], "O33": [9.42, 5.51, 13.7], "O34": [11.25, 7.55, 13.58], "O37": [4.1, 6.71, 10.57], "O39": [5.93, 3.73, 2.99], "O40": [11.18, 9.54, 16.39], "O44": [9.2, 9.32, 3.08], "O46": [8.59, 9.54, 15.82], "O47": [13.07, 12.45, 13.95], "O49": [15.36, 7.07, 2.88], "O58": [11.76, 8.71, 10.38], "O59": [14.7, 6.72, 9.8], "O62": [6.17, 7.2, 12.5], "O64": [12.7, 7.83, 8.36], "O66": [8.5, 8.17, 13.49], "O71": [7.45, 4.6, 1.08], "O72": [2.26, 5.25, 13.57], "O74": [3.82, 3.15, 4.41], "O80": [12.14, 6.48, 6.13], "O81": [5.03, 5.93, 15.05], "W82": [13.57, 8.21, 10.2], "W92": [13.7, 7.23, 6.73], "W96": [9.65, 10.86, 15.85], "W98": [1.14, 5.76, 2.8], "W99": [10.72, 8.58, 8.82], "W104": [9.37, 7.0, 14.49], "W106": [12.53, 11.21, 14.92], "Cl109": [13.89, 5.29, 10.01]}}, {"charge": "0", "unpaired_electrons": 1, "carriers": "on or beside the defect", "formation_energy_in_hse06_ev": 0.8, "formation_energy_in_r2scan_ev": 0.47, "bonds_of_the_added_Cl": "W at 2.67, W at 3.05 Å", "atoms_with_most_spin": [{"atom": "O59", "spin": 0.54, "from_the_added_atom_angstrom": 2.4, "bonds": "W at 1.79 Å"}, {"atom": "Cl109", "spin": 0.48}], "other_minima": [{"uncorrected_energy_over_this_in_hse06_ev": 0.22, "unpaired_electrons": 1}], "unpaired_electrons_tried_in_either_method": [1], "starts": {"HSE06": 2, "r²SCAN": 25}, "largest_force_ev_per_angstrom": 0.025, "relaxed_positions_of_atoms_that_moved_over_0.15_angstrom": {"O6": [4.83, 9.49, 12.65], "O9": [10.02, 4.77, 6.52], "O10": [13.5, 7.84, 12.07], "O13": [14.25, 7.81, 5.06], "O14": [7.77, 2.74, 4.57], "O17": [4.17, 4.92, 7.78], "O18": [10.25, 7.28, 7.59], "O21": [10.64, 11.21, 4.67], "O22": [10.68, 10.92, 14.36], "O27": [14.9, 8.72, 7.29], "O28": [14.67, 5.94, 7.17], "O32": [10.72, 10.01, 7.98], "O33": [9.36, 5.51, 13.76], "O37": [4.12, 6.89, 10.57], "O39": [5.83, 3.66, 2.92], "O40": [11.14, 9.55, 16.41], "O44": [9.2, 9.32, 3.12], "O46": [8.54, 9.52, 15.88], "O47": [13.02, 12.46, 13.98], "O49": [15.37, 7.06, 2.85], "O51": [3.02, 2.14, 1.26], "O53": [5.66, 4.67, 9.93], "O54": [6.08, 2.34, 8.44], "O58": [11.98, 8.97, 10.22], "O59": [13.74, 5.92, 10.02], "O60": [14.95, 8.38, 9.86], "O62": [6.19, 7.19, 12.49], "O64": [12.71, 7.79, 8.26], "O66": [8.46, 8.18, 13.52], "O68": [12.95, 9.6, 14.02], "O72": [2.2, 5.27, 13.61], "O73": [14.01, 10.86, 16.08], "O80": [12.17, 6.39, 6.08], "W82": [13.46, 7.68, 10.23], "W92": [13.68, 7.21, 6.71], "W96": [9.61, 10.83, 15.91], "W98": [1.15, 5.75, 2.81], "W99": [10.8, 8.58, 8.85], "W106": [12.49, 11.23, 14.97], "Cl109": [11.39, 5.99, 10.35]}}, {"charge": "−1", "unpaired_electrons": 0, "lowest_of_the_charges_tried_at_fermi_levels": "above 2.14 eV", "formation_energy_in_hse06_ev": 2.43, "formation_energy_in_r2scan_ev": 1.3, "correction_included_in_hse06_ev": -0.01, "bonds_of_the_added_Cl": "W at 2.62, W at 2.77 Å", "unpaired_electrons_tried_in_either_method": [0, 2], "starts": {"HSE06": 1, "r²SCAN": 18}, "largest_force_ev_per_angstrom": 0.014, "relaxed_positions_of_atoms_that_moved_over_0.15_angstrom": {"O1": [8.6, 12.16, 15.07], "O18": [10.08, 7.64, 7.49], "O19": [7.68, 4.4, 8.01], "O44": [9.21, 9.3, 2.94], "O54": [6.09, 2.22, 8.47], "O58": [11.73, 9.37, 10.3], "O60": [14.45, 9.38, 10.03], "W82": [13.23, 8.23, 10.13], "Cl109": [11.23, 6.52, 10.11]}}]}